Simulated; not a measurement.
{"series": "Interstitial Ge at the perfect screw dislocation (glide set) in diamond-cubic elements", "what_changes": "the host", "about": "These values are gathered from the members' own records, and the series may have further members that aren't given here. A pair of members is compared in the methods that have both. The methods disagree on it if two put it in opposite orders, each by more than any stated margin, and it's otherwise too close to tell if one is within that margin. Signs are counted likewise. A percentage is null where the mean size is within the margin. Agreement between methods doesn't show that they're right.", "quantities": [{"quantity": "the binding energy at the best place found, with the Fermi level at mid-gap unless a note says otherwise, in eV (positive for attraction)", "methods_and_checks": ["Plane-wave PAW DFT, on periodic arrays of dislocations 1 to 4 nm apart. r²SCAN relaxed the structures, and the other methods are single points. This kind of calculation missed its small check against measurements. In Si, r²SCAN binds neutral O 44% and neutral B 90% more strongly than measured, and neutral Au 53% more weakly, though measurements average over sites. A weaker check of sites, mostly against images of nitride alloys, passed with 9 of 10: in eight cases in GaN, AlN and diamond (four from one experiment) r²SCAN puts the solute on the observed side of the core, as its size alone would, and in GaN it picks the dislocation that gathers more Al, but not the one that gathers more Mg. Binding energies in other hosts, and the charge levels, are unchecked."], "members": [{"member": "Si", "note": "Its charge is 0 at the core and +2 in the perfect crystal.", "r²SCAN": 2.74, "HSE06": 2.72, "dielectric-dependent r²SCAN hybrid": 2.8}, {"member": "Ge", "note": "Its Fermi level is 48% of the way up the gap. In r²SCAN the clean cell would itself take up charge at that Fermi level, so the neutral line isn't the true reference there. Its record lists other doubts.", "r²SCAN": 2.56, "HSE06": 2.49, "dielectric-dependent r²SCAN hybrid": 2.61}], "agreement": {"margin": 0.03, "all methods": {"on_each_member's_sign": {"agree": 2, "disagree": 0}, "on_each_pair's_order": {"agree": 1, "disagree": 0}}, "HSE06 against r²SCAN": {"on_each_member's_sign": {"agree": 2, "disagree": 0}, "on_each_pair's_order": {"agree": 1, "disagree": 0}, "mean_difference": -0.045, "mean_absolute_difference_as_percent_of_the_mean_size": 1.7, "mean_absolute_difference_in_changes_between_members_as_percent_of_their_mean_size": 27.8}, "dielectric-dependent r²SCAN hybrid against r²SCAN": {"on_each_member's_sign": {"agree": 2, "disagree": 0}, "on_each_pair's_order": {"agree": 1, "disagree": 0}, "mean_difference": 0.055, "mean_absolute_difference_as_percent_of_the_mean_size": 2.1, "mean_absolute_difference_in_changes_between_members_as_percent_of_their_mean_size": 5.6}}}]}